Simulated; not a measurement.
{"formula": "Sr3Al4O9", "space_group": "P-1", "property": "vacancy", "of": {"defect": "Sr vacancy", "site": ["Sr", "2i", 0.3081, 0.2129, 0.4568], "charge": 0}, "method": {"name": "r²SCAN supercell, relaxed in a fixed cell", "program": "dft", "known_error": "In 25 pure metals the vacancy's energy was 0.3 eV from the measured one on average and up to 1.1 eV off, and five vacancies other than O's in compounds with a gap were 0.2 to 1.1 eV too low; no alloy or metallic compound was checked, and of magnetic compounds only two oxides, whose O vacancies were 0.3 and 0.9 eV too high."}, "notes": ["It is in a supercell of 96 atoms that repeats every 11.6 Å.", "In the compound the chemical potential of Sr is at most its element's, and wherever it is lower, the vacancy costs less by as much.", "Only the neutral defect was calculated, though in a crystal with a gap a charged one may cost less.", "An element's sites are numbered in the order in which the structure lists them.", "The remaining notes are on the crystal's structure and ground state.", "The gap in r²SCAN is typically 20 to 30% too narrow, by our tests."], "caution": "Some of these results are doubtful; see the notes after them.", "values": {"formation_energy_with_its_atom_put_in_its_element_eV": 9.65, "the_same_with_no_atom_moved_eV": 10.74, "element_as": "fcc Sr (space group Fm-3m, ferromagnetic in r²SCAN, unlike the real metal; the moments lower that metal by about 8 meV per Sr atom)", "change_of_net_moment_muB": 2.0}, "structure": {"cell": {"a": 6.631, "b": 7.902, "c": 9.542, "alpha": 84.87, "beta": 73.1, "gamma": 73.84}, "sites": [["Sr", "2i", 0.0526, 0.0564, 0.1901], ["Sr", "2i", 0.1812, 0.5686, 0.1693], ["Sr", "2i", 0.3081, 0.2129, 0.4568], ["Al", "2i", 0.2556, 0.7386, 0.4395], ["Al", "2i", 0.3306, 0.5546, 0.7354], ["Al", "2i", 0.3986, 0.1757, 0.8008], ["Al", "2i", 0.4335, 0.8121, 0.9189], ["O", "2i", 0.0265, 0.8097, 0.3748], ["O", "2i", 0.2056, 0.7211, 0.6301], ["O", "2i", 0.2137, 0.3771, 0.7786], ["O", "2i", 0.2586, 0.0194, 0.8881], ["O", "2i", 0.297, 0.6557, 0.901], ["O", "2i", 0.3024, 0.2384, 0.1959], ["O", "2i", 0.3904, 0.5237, 0.3621], ["O", "2i", 0.4152, 0.8036, 0.1064], ["O", "2i", 0.4347, 0.8818, 0.3816]], "relaxed_in": "r²SCAN", "starting_structure": "a guess, made by putting other elements into another crystal's structure, and relaxing or resizing it with learned potentials"}, "ground_state": {"method": "r²SCAN", "program": "dft", "energy_above_hull_meV_per_atom": 0, "magnetic_order": "none"}, "notes_on_the_results": {"notes": ["Of the sites that DFT relaxed, the cheapest is Sr3.", "Relaxing moves the nearest atoms: 5 O by 0.13 to 0.39 Å outwards. The only distance that shortens by 0.4 Å or more, to under 3.6 Å, is O–O, from 3.05 to 2.65 Å.", "The crystal's gap in r²SCAN is 4.53 eV, and the vacancy leaves 1.0 empty states in it, about 0.5 eV above the valence band, and 1.0 empty states in it, about 0.9 eV above the valence band. Its filled levels lie up to about 0.2 eV above the valence band.", "Many real oxides, nitrides and halides trap a hole on one or two anions beside a cation's vacancy, and a functional without exact exchange tends to spread it. So such a vacancy's empty levels may lie much deeper in the gap, and nothing here shows that it is a shallow acceptor.", "A learned potential (PET-OMat) gave DFT its first guesses, and found no other low minimum by pushing the atoms around this vacancy. From the undistorted crystal, DFT reached the same energy. 12 further starting structures for DFT had a new bond between two of the vacancy's anions. Those gave no clearly lower form. Also relaxed: Sr3 from a starting structure with bonded anions, 0.24 eV higher (its largest move is Al's 1.21 Å, its shortest new contact is O–O at 1.50 Å and its highest filled level lies about 0.9 eV above the valence band); Sr2 from its first guess, 0.52 eV higher (its largest move is O's 0.44 Å and its shortest new contact is O–O at 2.74 Å); Sr2 from a starting structure with bonded anions, 0.62 eV higher (its largest move is Al's 1.30 Å, its shortest new contact is O–O at 1.50 Å and its highest filled level lies about 0.6 eV above the valence band); Sr1 from its first guess, 0.89 eV higher; Sr3 from a starting structure with bonded anions, 1.29 eV higher; Sr2 from a starting structure with bonded anions, 1.38 eV higher; Sr3 from a starting structure with bonded anions, 1.40 eV higher; Sr1 from a starting structure with bonded anions, 1.62 eV higher; Sr2 from a starting structure with bonded anions, 1.81 eV higher; Sr2 from a starting structure with bonded anions, 2.50 eV higher; Sr1 from a starting structure with bonded anions, 2.71 eV higher; Sr1 from a starting structure with bonded anions, 4.02 eV higher."]}, "run_times": {"this_property": ["The learned potential PET-OMat, relaxations of a supercell with a vacancy (95 atoms, 3 defect positions): 2.8 min on 16 vCPUs (AMD EPYC).", "r²SCAN relaxation in a fixed cell, 25 runs (8 k-points): from 57 s (95 atoms, 6 steps) to 3.8 min (95 atoms, spin-polarised, 13 steps) on 16 vCPUs, summing to 47 min.", "r²SCAN single point, 50 runs: from 6 s (32 atoms, 24 k-points) to 2.4 min (95 atoms, 18 k-points, spin-polarised) on 16 vCPUs, summing to 58 min.", "Together these used 29 vCPU-hours.", "Its runs, timed or not, include those on the perfect crystal, but not any shared ones behind its element's energy."]}}